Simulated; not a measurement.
{"formula": "BaTc(PO4)2", "space_group": "C2/m", "property": "Bader charges", "method": {"name": "r²SCAN, with Bader's analysis of the density", "program": "our DFT code", "known_error": "In our tests on over 100 crystals, our DFT code's and VASP's mean charges of an element differed by 0.01 e in the median, and by about 0.3 e at most, in perchlorates, where our DFT code's match a calculation with all the electrons."}, "notes": ["Sites are numbered by element in the order of the structure's list, and are given only where an element's atoms differ by 0.05 e or more.", "A Bader charge is not an oxidation state: in a salt it's usually smaller, and in an alloy it also counts how the atoms share the space.", "Our own script averages the atoms' charges, and gives any maximum of the density on a bond between two like atoms of a non-metal or metalloid to those atoms.", "The remaining notes are on the crystal's structure and ground state.", "r²SCAN can choose the wrong magnetic order, or give one to a crystal that really has none."], "caution": "The crystal's structure or ground state is in some doubt; see the notes after the results.", "values": {"mean_charges_e": {"Ba": 1.72, "Tc": 2.29, "P": 3.88, "O": -1.47}, "charges_of_unlike_sites_e": {"O1": -1.43, "O2": -1.57, "O3": -1.45}, "mean_basin_volumes_Å3": {"Ba": 25.1, "Tc": 10.4, "P": 2.9, "O": 15.4}}, "structure": {"cell": {"a": 8.194, "b": 5.236, "c": 7.821, "beta": 94.58}, "sites": [["Ba", "2a", 0, 0, 0], ["Tc", "2c", 0, 0, 0.5], ["P", "4i", 0.3705, 0, 0.7058], ["O", "4i", 0.2378, 0, 0.5573], ["O", "4i", 0.3139, 0, 0.8852], ["O", "8j", 0.0203, 0.2598, 0.3134]], "relaxed_in": "r²SCAN", "starting_structure": "a calculated one from the Open Quantum Materials Database"}, "ground_state": {"method": "r²SCAN", "program": "our DFT code", "energy_above_hull_meV_per_atom": 0, "magnetic_order": "antiferromagnetic"}, "notes_on_the_results": {"notes": ["The remaining notes are on the crystal's structure and ground state.", "Without a U, the gap in r²SCAN of a compound with moments on an open d shell can be several times too narrow."]}, "run_times": {"this_property": ["Our DFT code, r²SCAN single point with Bader charges (24 atoms, 128 k-points, spin-polarised): 38 s on 16 vCPUs (AMD EPYC)."]}}